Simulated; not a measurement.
{"property": "binding of a point defect to a dislocation", "host": "ZnO", "host_structure": "wurtzite", "dislocation": "threading mixed (a+c) dislocation", "burgers_vector": "1/3⟨11-23⟩, 6.13 Å long", "line": "[0001]", "glide_plane": "{1-100}", "form": "a bonding from a further search", "defect": "interstitial Ag", "series": ["Interstitials at the threading mixed (a+c) dislocation in ZnO, by defect", "Interstitial Ag at the dislocations of ZnO, by dislocation"], "definition": "The defect's energy in the perfect crystal less that at its best place found at the core, each over the same cell without it, so that a positive value means attraction. The defect is defined by the atoms added and removed, and may take any shape. The main value has the Fermi level at the middle of each method's own gap, and on each side the charge that HSE06 makes stable there, among those found. The cores' own bands keep their filling.", "cell": "A periodic cell of 672 atoms, 10.4 Å long along the line, has two straight dislocations of opposite sign. Each lies 17 Å from the nearest other, and the cell was strained to cancel its mean stress, except along the line. One dislocation takes the defect.", "method": "Plane-wave PAW DFT in our DFT code, at 0 K, with no vibrations or spin–orbit coupling. Every run has a cutoff of 330 eV (the middle of its fade, and below the program's default for many elements) and Gaussian smearing of 0.01 eV. r²SCAN relaxed the structures, at its own lattice. The values in HSE06 and a dielectric-dependent r²SCAN hybrid (23.0% exact exchange, which is 1/ε∞ in r²SCAN) are single points on those. Each supercell's energy follows our DFT code's search for lower electronic states, magnetic ones included. The reference is a perfect supercell of 672 atoms with the same length along the line. Forces are under 0.02 eV/Å, at the k-point (¼, ¼, ¼). Charged cells have Kumagai and Oba's correction, with r²SCAN's static permittivity (a mean of 9.1), and the two cells are aligned by the potential at the atoms farthest from the cores. A charge counts only where our own test finds its carriers bound to the defect, and not spread through the cell or along a core. A carrier that only a hybrid's own relaxation would trap is missed.", "search": "At the core the learned potential PET-MAD made 96 relaxations, from unlike hollows and other places and from random leaps. At each charge of the main search another learned potential relaxed 76 starts. In 104 more in all, the interstitial had changed places with a near atom. DFT relaxed 19 structures: the lowest of those, and at other charges its own lowest. The perfect crystal was searched likewise, with 12 in DFT.", "known_errors": "This kind of calculation missed its small check against measurements. In Si, r²SCAN binds neutral O 44% and neutral B 90% more strongly than measured, and neutral Au 53% more weakly, though measurements average over sites. A weaker check of sites, mostly against images of nitride alloys, passed with 9 of 10: in eight cases in GaN, AlN and diamond (four from one experiment) r²SCAN puts the solute on the observed side of the core, as its size alone would, and in GaN it picks the dislocation that gathers more Al, but not the one that gathers more Mg. Binding energies in other hosts, and the charge levels, are unchecked. In 15 repeats, a cell with 1.8 times the atoms changed r²SCAN's binding by 0.025 eV (3%) on average, and by up to 0.08 eV (20%) for a charged dopant in GaAs. In 5, a longer line changed it by 0.016 eV (1%) on average. In 29 random cases, two searches from different seeds, one twice as wide and neither with exchanges of atoms, gave main values within 0.05 eV in 25. For a vacancy and an interstitial in SiC they differed by 0.6 and 0.7 eV (19 and 66%). In 6 cases the energy at some charge differed by over 0.1 eV, so the other charges and the levels are less sure. On 67 bindings in 14 semiconductors, r²SCAN in VASP differed by 0.024 eV (2%) on average, and at most by 0.18 eV (43%), for Cu in InP. That leaves out five in which VASP ended in another spin state, and those in which it gave no value. In 58 tests of r²SCAN, PBEsol and RPBE on small cells, these settings gave forces within 0.5% of those at 600 eV with the default cores.", "charge": {"at_the_core": 1, "in_the_perfect_crystal": 1}, "binding_energy_eV": {"r²SCAN": 2.04, "HSE06": 2.08, "dielectric-dependent r²SCAN hybrid": 2.14}, "agreement": "All find attraction. They span 0.10 eV, or 5% of their mean size.", "by_charge": {"+3": {"r²SCAN at the core": "leaves holes in a band", "r²SCAN in the perfect crystal": "leaves holes in a band"}, "+1": {"r²SCAN at the core": "3 O + 2 Zn at 2.14–2.66 Å, 0.0 μB", "r²SCAN in the perfect crystal": "5 O + 3 Zn at 2.14–2.63 Å, 0.0 μB", "binding_eV": {"r²SCAN": 2.04, "HSE06": 2.08}}, "0": {"r²SCAN at the core": "2 O + 2 Zn at 2.20–2.58 Å, 1.0 μB, but not stable while the clean core is neutral, so the core itself may hold these carriers", "r²SCAN in the perfect crystal": "leaves electrons in a band"}, "−1": {"r²SCAN at the core": "2 O + 4 Zn at 2.18–2.72 Å, 0.0 μB, but not stable while the clean core is neutral, so the core itself may hold these carriers", "r²SCAN in the perfect crystal": "leaves electrons in a band"}}, "charge_levels": {"about": "Transitions between the charges that count, in eV above the perfect crystal's valence edge, so with no shallow, hydrogen-like ones. HSE06 has only the charges that r²SCAN makes stable, or nearly so, in or near its gap, at the core or in the crystal. The core's are given only within the window in which the clean core stays neutral, as judged by the clean array's bands and by opening or forming a bond to trap two carriers, with like trials of one. Here it's narrowed by a deeper trap, which separate runs found by relaxing a guest's charged form without the guest.", "r²SCAN": {"crystal's_gap": 1.26, "in_the_perfect_crystal": "none found", "window": [0.11, 1.19], "at_the_core": "none found", "binding_eV_with_the_Fermi_level_at_the_window's_ends": [2.04, 2.04]}, "HSE06": {"crystal's_gap": 2.54, "in_the_perfect_crystal": "none found", "window": [0.33, 2.45], "at_the_core": "none found", "binding_eV_with_the_Fermi_level_at_the_window's_ends": [2.08, 2.08]}}, "by_place": {"about": "r²SCAN's binding at each unlike place that it relaxed, with the charge +1 there and in the perfect crystal.", "columns": ["x from the core's middle (Å)", "y", "the clean site's volume (% over the crystal's)", "nearest atoms", "binding (eV)"], "rows": [[0.2, -3.4, 3.0, "3 O + 2 Zn at 2.14–2.66 Å", 2.04], [0.7, -3.4, 3.8, "3 O + 2 Zn at 2.14–2.57 Å", 1.9], [0.5, -3.7, 5.3, "4 O + 4 Zn at 2.22–2.77 Å", 1.86], [0.1, -2.8, 1.9, "4 O + 4 Zn at 2.26–2.79 Å", 1.7], [0.8, 1.8, -2.2, "3 O + 2 Zn at 2.17–2.61 Å", 1.67], [-2.2, -3.7, 0.7, "2 O + 1 Zn at 2.05–2.52 Å", 1.65]]}, "structures_in_r²SCAN": {"about": "Of the main states. Atoms are given in Å from the guest, with z along the line, and at the core y normal to {1-100}. The crystal's nearest neighbours are 1.97 Å apart. An interstitial's clean site is the six nearest atoms of the clean cell. A Löwdin charge depends on its basis, and suits only a comparison of the two places.", "clean_core": {"period_ang": 5.21, "in_5.21_ang_of_line": {"rings_of_3_4_5_or_7_atoms": {"4": 2}, "atoms_without_their_four_usual_neighbours": {"Zn bonded to 3 O": 1, "Zn bonded to 5 O": 1}}, "shortest_and_longest_bonds_ang": {"Zn–O": [1.88, 2.33]}, "least_and_greatest_bond_angle_deg": [82, 165]}, "at_the_core": {"ang_from_the_core's_middle": 3.4, "side": "away from the extra half-plane (stretched)", "clean_site's_Voronoi_volume_percent_over_the_crystal's": 3.0, "electron's_potential_energy_at_the_clean_site_over_the_far_atoms'_eV": 0.03, "nearest_atoms": "3 O + 2 Zn at 2.14–2.66 Å", "host_atoms_that_moved_over_0.3_bonds": 1, "Lowdin_charge_e": 0.58, "moment_added_to_the_cell_muB": 0.0, "charge_correction_eV": 0.04, "atoms": ["Ag 0.00 0.00 0.00", "O -1.86 -0.59 -0.88", "O 2.20 -0.80 0.36", "Zn 0.90 -2.19 0.88", "O 1.05 2.12 0.91", "Zn -2.25 1.31 -0.55", "O -2.06 0.96 1.49", "Zn 1.13 2.25 -1.09", "Zn 1.96 -0.86 -1.75", "O -0.79 2.31 -1.40", "Zn 2.55 1.00 1.37", "Zn -0.76 2.32 1.86", "Zn -1.46 -0.77 2.60", "O 0.27 -1.59 -2.71", "O 0.43 -1.68 2.66", "O 2.45 1.06 -1.89", "Zn -1.62 -0.70 -2.78"]}, "in_the_perfect_crystal": {"nearest_atoms": "5 O + 3 Zn at 2.14–2.63 Å", "host_atoms_that_moved_over_0.3_bonds": 2, "Lowdin_charge_e": 0.59, "moment_added_to_the_cell_muB": 0.0, "charge_correction_eV": 0.04, "atoms": ["Ag 0.00 0.00 0.00", "O 0.00 -1.00 1.89", "O 1.64 -0.04 -1.76", "O -1.64 -0.04 -1.76", "Zn 0.00 -1.16 -2.11", "Zn 1.80 -0.02 1.91", "Zn -1.80 -0.03 1.91", "O 1.64 1.78 1.02", "O -1.64 1.78 1.02", "Zn 1.67 1.86 -1.02", "Zn -1.68 1.86 -1.02", "O 0.00 2.75 -1.57", "Zn 0.00 2.76 1.62", "Zn 0.00 -2.95 1.76", "Zn 3.22 -0.98 -0.99", "Zn -3.22 -0.98 -0.99", "O 0.00 -3.02 -1.79", "O 3.22 -0.98 1.00", "O -3.23 -0.98 1.00"]}}, "run_times": ["r²SCAN relaxation of the host alone in the dipole's cell, with a search for lower electronic states, in our DFT code (672 atoms): 1,126 s on 32 vCPUs (AMD EPYC).", "a search of a defect's sites and shapes, with the learned potential PET-MAD, 2 runs (672 atoms): 387 to 473 s each on 16 vCPUs (AMD EPYC, Intel Xeon).", "r²SCAN relaxation of the defect in the dipole's cell, with a search for lower electronic states, in our DFT code, 19 runs (673 atoms): 48 to 99 s each on one H100.", "relaxations with a learned potential, and not DFT, 12 runs (673 atoms): 13 to 49 s each on one shared H100.", "r²SCAN relaxation of the host after the guest has left, in the dipole's cell, with a search for lower electronic states, in our DFT code, 5 runs (672 atoms): 43 to 56 s each on one H100.", "HSE06 single point of the defect in the dipole's cell, with a search for lower electronic states, in our DFT code, 3 runs (673 atoms): 89 to 147 s each on one H100.", "HSE06 single point of the host alone in the dipole's cell, with a search for lower electronic states, in our DFT code (672 atoms): 87 s on one H100.", "r²SCAN relaxation of carriers that the clean core traps, in the dipole's cell, with a search for lower electronic states, in our DFT code, 6 runs (672 atoms): 1,038 to 6,710 s each on 32 vCPUs (AMD EPYC, Intel Xeon).", "dielectric-dependent r²SCAN hybrid single point of the defect in the dipole's cell, with a search for lower electronic states, in our DFT code (673 atoms): 116 s on one H100.", "dielectric-dependent r²SCAN hybrid single point of the host alone in the dipole's cell, with a search for lower electronic states, in our DFT code (672 atoms): 110 s on one H100.", "r²SCAN relaxation of the host alone in the perfect supercell, with a search for lower electronic states, in our DFT code (672 atoms): 620 s on 32 vCPUs (AMD EPYC).", "r²SCAN relaxation of the defect in the perfect supercell, with a search for lower electronic states, in our DFT code, 12 runs (673 atoms): 45 to 103 s each on one H100.", "HSE06 single point of the defect in the perfect supercell, with a search for lower electronic states, in our DFT code (673 atoms): 95 s on one H100.", "HSE06 single point of the host alone in the perfect supercell, with a search for lower electronic states, in our DFT code (672 atoms): 86 s on one H200.", "dielectric-dependent r²SCAN hybrid single point of the defect in the perfect supercell, with a search for lower electronic states, in our DFT code (673 atoms): 118 s on one H100.", "dielectric-dependent r²SCAN hybrid single point of the host alone in the perfect supercell, with a search for lower electronic states, in our DFT code (672 atoms): 106 s on one H200."]}